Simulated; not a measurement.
{"formula": "V3Ir", "space_group": "Pm-3n", "property": "surface energy and work function", "of": {"face": "(1 0 0)", "terminations": ["half a plane of V, with V2Ir at 1.19 Å beneath it as cut", "half a plane of V, with V2Ir at 1.19 Å beneath it as cut"]}, "method": {"name": "r²SCAN on a slab", "program": "dft", "known_error": "In our r²SCAN tests, work functions were 0.2 eV too low on average and up to 0.7 (37 faces of 16 crystals), and five elements' mean surface energies within 21% of measurement; compounds' are untested."}, "notes": ["The surface stress is rough: in our test on one face of a metal, it went from 0.8 to 1.9 N/m with the mesh and the thickness.", "The cut leaves half of one plane on each side, and a face that ends in a whole plane can have very different values.", "The cut breaks 39.8 V–V (2.38 to 2.91 Å) and 26.5 V–Ir (2.66 Å) bonds per nm², for the two new faces together.", "The slab's two sides end in the same planes, but their atoms may lie differently, so its energy and stress are their means, and any pair of numbers has one for each.", "The slab is bare and stoichiometric. A learned potential (PET-OMat) chose its cut and starting positions, from which r²SCAN relaxed it, with its middle held. A reconstruction may have been missed, and no other thickness was tried.", "The values leave out spin–orbit coupling."], "caution": "The crystal's structure or ground state is in some doubt; see the notes after the results.", "values": {"mean_surface_energy_J_per_m2": 3.21, "work_function_eV": [4.38, 4.42], "mean_tensile_surface_stress_averaged_over_directions_N_per_m": 3.1, "outer_atoms_move_out_from_slab_middle_A": [{"V": -0.15}, {"V": -0.17}]}, "structure": {"cell": {"a": 4.756}, "sites": [["V", "6c", 0.25, 0, 0.5], ["Ir", "2a", 0, 0, 0]], "relaxed_in": "r²SCAN", "starting_structure": "a measured one from the Crystallography Open Database", "slab": {"atoms": 48, "thickness_A": 14.3, "surface_cell": {"a": 4.76, "b": 9.51, "gamma": 90.0}}}, "ground_state": {"method": "r²SCAN", "program": "dft", "energy_above_hull_meV_per_atom": 0, "magnetic_order": "none"}, "notes_on_the_results": {"notes": ["Another cut of this face gives 3.17 J/m², as the mean of its two sides.", "Another cut of this face gives 3.26 J/m².", "The remaining notes are on the crystal's structure and ground state.", "Learned potentials relaxed some other structures of this formula and put them higher, and DFT didn't calculate them, so one may still be lower."]}, "run_times": {"this_property": ["The learned potential PET-OMat, first guess at the structure, which DFT may not use (8 atoms): 10 s on 4 vCPUs (AMD EPYC).", "The learned potential PET-OMat, screening and relaxations of candidate slabs, 3 runs (at most 112 atoms): from 38 s (1 face) to 92 s (8 faces) on 16 vCPUs, summing to 3.2 min.", "r²SCAN relaxation in a fixed cell, 7 runs (cell with vacuum): from 3.2 min (32 atoms, 36 k-points, 6 steps) to 15 min (48 atoms, 36 k-points, 7 steps) on 16 vCPUs, summing to 70 min.", "r²SCAN single point, 11 runs: from 34 s (16 atoms, 1,134 k-points) to 11 min (64 atoms, 45 k-points, cell with vacuum) on 16 vCPUs, summing to 31 min.", "r²SCAN single point, 3 runs (8 atoms): from 39 s (2,016 k-points) to 1.7 min (2,160 k-points) on 4 vCPUs, summing to 3.8 min.", "Together these used 28 vCPU-hours.", "These runs were for 7 cuts of its faces together."]}}